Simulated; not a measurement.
{"formula": "MgIrIn4", "space_group": "I4/mcm", "property": "electric field gradients and quadrupole couplings", "method": {"name": "r²SCAN", "program": "dft", "known_error": "These runs use's own PAW data, which differ from the ground state's."}, "notes": ["The gradients are for atoms at rest. Vzz is the tensor's principal value of largest size. A coupling is the size of eQVzz/h, for the isotope's tabulated quadrupole moment Q (Stone, IAEA, INDC(NDS)-0833, 2021).", "Spin–orbit coupling is left out, which can move the gradients at and beside Ir and In. In our tests it moved some heavy elements' by next to nothing, and Bi's in Bi₂Se₃ by over half."], "caution": "Some of these results are doubtful; see the notes after them.", "structure": {"cell": {"a": 6.954, "c": 10.753}, "sites": [["Mg", "4c", 0, 0, 0], ["Ir", "4a", 0, 0, 0.25], ["In", "16l", 0.1564, 0.6564, 0.1432]], "relaxed_in": "r²SCAN", "starting_structure": "a calculated one from the Open Quantum Materials Database"}, "values": {"sites": {"Mg": {"Vzz_1e21_V_per_m2": -3.38, "asymmetry": 0.0, "isotope": "25Mg", "quadrupole_coupling_size_MHz": 16.3, "highest_NQR_line_MHz": 4.88}, "Ir": {"Vzz_1e21_V_per_m2": 8.63, "asymmetry": 0.0, "Vzz_axis": "along c (towards a neighbouring Mg)", "isotope": "191Ir", "quadrupole_coupling_size_MHz": 170, "highest_NQR_line_MHz": 85.2}, "In": {"Vzz_1e21_V_per_m2": -11.3, "asymmetry": 0.73, "isotope": "115In", "quadrupole_coupling_size_MHz": 210, "highest_NQR_line_MHz": 33.5}}}, "ground_state": {"method": "r²SCAN", "program": "dft", "energy_above_hull_meV_per_atom": 0, "magnetic_order": "none"}, "notes_on_the_results": {"notes": ["At Ir, a coarser mesh of k-points changes the gradient by 5%.", "By Löwdin's projections in the DFT code, Ir's d orbitals hold 8.30 electrons, and dxy + dx²−y² − (dxz + dyz)/2 − dz² is −0.10, with z along the axis of Vzz. These counts move charge from anions to cations, so they compare only between sites with like neighbours, and to about 0.03 electron. A positive imbalance makes Vzz more positive, but uneven p orbitals, which aren't counted, often outweigh it.", "The gradient at Ir is less sure than the known error says.", "At Mg and In, a coarser mesh of k-points may change the gradient by up to a quarter, or by 0.04 × 10²¹ V/m² where it is small.", "The remaining notes are on the crystal's structure and ground state.", "Learned potentials relaxed some other structures of this formula and put them higher, and DFT didn't calculate them, so one may still be lower."]}, "run_times": {"this_property": ["r²SCAN single point with electric field gradients (12 atoms, 9×9×9 k-mesh): 50 s on 4 vCPUs (Intel Xeon).", "r²SCAN single point with electric field gradients on a coarser k-mesh as a check (12 atoms, 7×7×7 k-mesh): 95 s on 4 vCPUs (Intel Xeon).", "r²SCAN single point (12 atoms, 7×7×7 k-mesh): 32 s on 4 vCPUs (AMD EPYC).", "Together these used 12 vCPU-minutes."]}}